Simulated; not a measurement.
{"formula": "VO(SO4)", "space_group": "Pnma", "property": "orbital make-up of the electronic states", "method": {"name": "r²SCAN+U (U = 1 eV on V), with Löwdin's projections of the states", "program": "our DFT code", "known_error": "In our tests on eleven compounds of Cr to Ni, VASP's U, which acts on other orbitals than our DFT code's, gave the d states 1 to 9 points more of the valence edge, in one made the lowest empty state another band's, and moved the d states' centre up by up to 0.4 eV and the anion's p down by up to 0.6 in the five where those were compared, while another choice of orbitals often changes a share by 10 to 60% of itself."}, "notes": ["Our DFT code projects the states on free atoms' orbitals, made orthogonal by Löwdin's method, and our own script averages over energy, so counts and shares are approximate.", "A shell's centre is the mean energy of the middle 80% of its filled states, over all its element's atoms, and its marks are the means around their 10% and 90% points. Its count includes its share of the bonds, so a formally empty shell has one too.", "What a shell has below the lowest energy that is counted, as in the 2s bands of N, O and F, is left out, so its count can be short.", "Energies are from the valence-band top, and states are counted down to −12 eV. A shell may have gaps between its marks, so its centre is a mean and needn't be a level. Weight in a distant band can pull a mark far out, and the centre too.", "The U lowers the filled states of the shell that it acts on and raises the empty ones, so these figures depend on its size.", "The shares of the highest filled and the lowest empty state are means over any states that are degenerate with them. Those within 0.3 eV can differ, since a flatter band nearby can outweigh that state.", "The rest of the states lies in shells that aren't named, such as most elements' outer s, or in no orbital, as between the atoms. Most metals' empty p shells aren't projected on, so their neighbours' counts and shares take in part of that weight.", "The remaining notes are on the crystal's structure and ground state.", "r²SCAN+U can choose the wrong magnetic order, or give one to a crystal that really has none.", "A U can give moments to a compound with one d electron that really has none, as it does the metal SrVO₃, and VO₂, whose ions really pair."], "caution": "The crystal's structure or ground state is in some doubt; see the notes after the results.", "values": {"filled_shells": {"V 3d": {"electrons_per_atom": 3.0, "centre_eV": -3.17, "lower_mark_eV": -6.9, "upper_mark_eV": -0.1}, "S 3p": {"electrons_per_atom": 1.2, "centre_eV": -7.55, "lower_mark_eV": -8.4, "upper_mark_eV": -4.3}, "O 2p": {"electrons_per_atom": 4.8, "centre_eV": -4.03, "lower_mark_eV": -8.2, "upper_mark_eV": -1.7}}, "shares_within_0.3_eV_of_the_valence_band_top_percent": {"V 3d": 69, "O 2p": 28, "S 3p": 1, "the rest": 2}, "shares_within_0.3_eV_of_the_conduction_band_bottom_percent": {"V 3d": 74, "O 2p": 23, "S 3p": 1, "the rest": 3}, "shares_of_the_highest_filled_state_percent": {"V 3d": 66, "O 2p": 32, "S 3p": 1, "the rest": 2}, "shares_of_the_lowest_empty_state_percent": {"V 3d": 76, "O 2p": 20, "S 3p": 2, "the rest": 3}}, "structure": {"cell": {"a": 7.249, "b": 6.299, "c": 7.215}, "sites": [["V", "4c", 0.1624, 0.25, 0.2328], ["S", "4c", 0.3751, 0.25, 0.6283], ["O", "4c", 0.0474, 0.25, 0.9814], ["O", "4c", 0.2113, 0.25, 0.5072], ["O", "4c", 0.3781, 0.25, 0.1785], ["O", "8d", 0.1271, 0.564, 0.2517]], "relaxed_in": "r²SCAN+U (U = 1 eV on V)", "starting_structure": "a measured one from the Crystallography Open Database"}, "ground_state": {"method": "r²SCAN+U", "program": "our DFT code", "energy_above_hull_meV_per_atom": 0, "magnetic_order": "antiferromagnetic"}, "notes_on_the_results": {"notes": ["The remaining notes are on the crystal's structure and ground state.", "The electrons with a U may settle in several states, and this is the lowest that a search found in this cell."]}, "run_times": {"this_property": ["Our DFT code, r²SCAN+U single point with density of states (28 atoms, 4×4×4 k-mesh, 576-point k-mesh for the density of states, spin-polarised): 2.5 min on 16 vCPUs (AMD EPYC)."]}}